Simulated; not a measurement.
{"formula": "Ba3CaPt8", "space_group": "R3m", "property": "electric field gradients and quadrupole couplings", "method": {"name": "r²SCAN", "program": "dft", "known_error": "These runs use's own PAW data, which differ from the ground state's."}, "notes": ["The gradients are for atoms at rest. Vzz is the tensor's principal value of largest size. A coupling is the size of eQVzz/h, for the isotope's tabulated quadrupole moment Q (Stone, IAEA, INDC(NDS)-0833, 2021). A site's number counts its element's sites in the structure's order.", "Spin–orbit coupling is left out, which can move the gradients at and beside Pt. In our tests it moved some heavy elements' by next to nothing, and Bi's in Bi₂Se₃ by over half."], "caution": "Some of these results are doubtful; see the notes after them.", "structure": {"cell": {"a": 5.589, "c": 27.451}, "sites": [["Ba", "3a", 0, 0, 0], ["Ba", "3a", 0, 0, 0.1254], ["Ba", "3a", 0, 0, 0.5007], ["Ca", "3a", 0, 0, 0.6254], ["Pt", "3a", 0, 0, 0.3121], ["Pt", "3a", 0, 0, 0.8129], ["Pt", "9b", 0.1657, 0.8343, 0.8985], ["Pt", "9b", 0.1684, 0.8316, 0.3935]], "relaxed_in": "r²SCAN", "starting_structure": "a calculated one from the Alexandria database"}, "values": {"sites": {"Ba1": {"Vzz_1e21_V_per_m2": 3.23, "asymmetry": 0.0, "isotope": "137Ba", "quadrupole_coupling_size_MHz": 18.4, "highest_NQR_line_MHz": 9.21}, "Ba2": {"Vzz_1e21_V_per_m2": -0.35, "asymmetry": 0.0, "isotope": "137Ba", "quadrupole_coupling_size_MHz": 2.0, "highest_NQR_line_MHz": 0.999}, "Ba3": {"Vzz_1e21_V_per_m2": -2.71, "asymmetry": 0.0, "isotope": "137Ba", "quadrupole_coupling_size_MHz": 15.5, "highest_NQR_line_MHz": 7.73}, "Ca": {"Vzz_1e21_V_per_m2": -0.11, "asymmetry": 0.0, "isotope": "43Ca", "quadrupole_coupling_size_MHz": 0.113, "highest_NQR_line_MHz": 0.024}, "Pt1": {"Vzz_1e21_V_per_m2": -22.5, "asymmetry": 0.0, "Vzz_axis": "along c"}, "Pt2": {"Vzz_1e21_V_per_m2": -31.7, "asymmetry": 0.0, "Vzz_axis": "along c"}, "Pt3": {"Vzz_1e21_V_per_m2": -26.6, "asymmetry": 0.26, "Vzz_axis": "at 32° to its shortest bond (to Pt)"}, "Pt4": {"Vzz_1e21_V_per_m2": -27.9, "asymmetry": 0.24, "Vzz_axis": "at 34° to its shortest bond (to Pt)"}}}, "ground_state": {"method": "r²SCAN", "program": "dft", "energy_above_hull_meV_per_atom": 22, "magnetic_order": "none"}, "notes_on_the_results": {"notes": ["By Löwdin's projections in the DFT code, Pt2's d orbitals hold 9.08 electrons, and dxy + dx²−y² − (dxz + dyz)/2 − dz² is +0.14, with z along the axis of Vzz; Pt3's d orbitals hold 9.05 electrons, and dxy + dx²−y² − (dxz + dyz)/2 − dz² is +0.16, with z along the axis of Vzz; Pt4's d orbitals hold 9.05 electrons, and dxy + dx²−y² − (dxz + dyz)/2 − dz² is +0.16, with z along the axis of Vzz. These counts move charge from anions to cations, so they compare only between sites with like neighbours, and to about 0.03 electron. A positive imbalance makes Vzz more positive, but uneven p orbitals, which aren't counted, often outweigh it.", "The gradient at Pt1, Pt2, Pt3 and Pt4 is what is left of large parts that cancel.", "At Ba1, Ba2, Ba3 and Ca, a coarser mesh of k-points may change the gradient by up to a quarter, or by 0.04 × 10²¹ V/m² where it is small.", "We haven't compared a gradient at Pt1, Pt2, Pt3 and Pt4 with measurement, so the known error doesn't cover it."]}, "run_times": {"this_property": ["r²SCAN single point with electric field gradients (12 atoms, 864 k-points): 3.6 min on 4 vCPUs (Intel Xeon).", "r²SCAN single point with electric field gradients on a coarser k-mesh as a check (12 atoms, 392 k-points): 64 s on 4 vCPUs (Intel Xeon).", "r²SCAN single point (12 atoms, 392 k-points): 96 s on 4 vCPUs (Intel Xeon).", "Together these used 25 vCPU-minutes."]}}